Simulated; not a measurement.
{"material": "amorphous In₅₈Ga₃₀Sn₁₂ oxide", "nominal_atomic_percent": {"Ga": 11.72, "In": 22.66, "O": 60.94, "Sn": 4.69}, "how_its_cells_were_made": "The learned potential PET-MAD-S 1.6 cooled 6 melts of about 99 atoms (starting temperature 3500 to 3800 K) at 78 to 84 K/ps, with its pressure corrected to DFT's, to 45% of their starting temperature, and then to 300 K in a few ps. VASP, in r²SCAN+rVV10 without spin, then relaxed each glass's atoms and volume at 0 K. Springs kept the hot anions from pairing. So fast a quench leaves more disorder than a real glass has, and the composition may really crystallise or unmix.", "cell": "Number 1 of 6. One cell's values scatter about the glass's.", "atoms_in_the_cell": {"Ga": 12, "In": 22, "O": 61, "Sn": 5}, "structure": {"method": "A learned potential's quench, last relaxed in r²SCAN+rVV10 by our DFT code.", "cubic_cell_side_angstrom": 10.764, "positions_angstrom": {"Ga": [[8.57, 7.58, 6.17], [8.72, 0.92, 1.04], [6.82, 9.32, 7.25], [5.33, 8.2, 3.11], [4.58, 3.97, 8.62], [5.7, 2.01, 0.4], [5.92, 0.58, 5.09], [1.35, 3.09, 4.09], [8.01, 3.78, 10.07], [1.91, 8.71, 8.99], [8.23, 2.23, 4.65], [1.29, 6.68, 0.73]], "In": [[3.23, 3.35, 1.53], [7.71, 4.4, 7.0], [3.67, 0.23, 3.07], [0.69, 0.17, 5.17], [4.12, 6.66, 0.43], [3.71, 9.13, 6.04], [5.45, 6.33, 5.86], [8.43, 7.03, 1.6], [0.93, 3.97, 10.01], [2.92, 5.91, 3.97], [6.37, 6.79, 9.05], [3.89, 10.04, 0.09], [9.9, 5.62, 4.57], [6.58, 1.47, 8.16], [9.34, 3.81, 1.97], [9.59, 6.93, 9.09], [0.67, 8.01, 6.14], [10.05, 10.51, 8.68], [0.95, 8.6, 2.85], [7.04, 9.56, 10.52], [1.75, 4.89, 6.92], [4.74, 3.32, 5.5]], "O": [[7.48, 0.55, 4.08], [1.34, 2.97, 5.94], [4.41, 2.29, 7.44], [8.47, 2.69, 8.2], [7.67, 3.13, 3.15], [10.57, 9.83, 6.72], [4.07, 1.31, 1.21], [5.26, 3.61, 1.38], [5.67, 4.66, 7.21], [9.23, 3.92, 5.66], [1.86, 9.1, 4.67], [9.75, 7.78, 4.56], [7.54, 6.12, 5.75], [2.92, 3.87, 3.53], [7.6, 4.95, 0.82], [2.4, 7.99, 7.37], [5.34, 8.07, 7.1], [7.98, 5.32, 8.91], [10.2, 0.37, 0.01], [1.16, 6.07, 5.21], [2.68, 3.45, 8.77], [1.62, 1.33, 3.49], [7.8, 9.19, 5.66], [2.33, 7.07, 2.33], [7.95, 10.13, 1.55], [2.51, 5.12, 0.56], [4.71, 5.64, 9.48], [9.77, 3.61, 10.73], [0.56, 1.45, 8.21], [0.14, 4.31, 8.02], [5.4, 6.5, 2.06], [2.54, 7.98, 10.57], [3.53, 5.09, 5.98], [0.09, 8.69, 9.23], [5.49, 4.83, 4.26], [4.64, 1.66, 4.29], [7.22, 8.13, 3.08], [9.75, 1.44, 5.5], [0.42, 6.02, 10.03], [1.99, 10.17, 1.69], [6.81, 2.38, 5.94], [7.88, 10.48, 8.65], [5.98, 3.05, 9.5], [7.81, 7.9, 7.95], [5.65, 0.38, 10.1], [2.69, 10.5, 9.17], [4.27, 7.42, 4.51], [2.59, 0.25, 6.3], [4.95, 9.84, 4.44], [8.46, 5.59, 3.05], [1.54, 2.49, 0.69], [10.53, 7.39, 1.63], [10.01, 6.74, 7.03], [4.57, 9.38, 1.93], [8.08, 7.69, 10.48], [10.32, 10.14, 3.35], [0.14, 4.21, 3.3], [7.57, 2.13, 0.38], [5.35, 8.31, 10.21], [5.75, 0.01, 6.89], [9.81, 1.74, 2.3]], "Sn": [[2.62, 1.41, 7.91], [8.42, 9.59, 3.73], [0.71, 0.91, 1.55], [6.48, 4.72, 2.55], [10.24, 2.7, 7.01]]}}, "density": {"method": "The volume that VASP's r²SCAN+rVV10 gave after the learned potential's quench.", "known_error": "It was 4% from the measured density (root mean square) in 45 oxide glasses and dense films.", "g_per_cm3": 6.57}, "thermal_conductivity": {"method": "Calculated by the harmonic theory of Allen and Feldman, in r²SCAN+rVV10 without spin, by our plane-wave PAW DFT code. That relaxed the cell's atoms again at its volume, to 0.003 eV/Å, and found its force constants by perturbation theory, at 500 eV and Γ. They were interpolated to 4×4×4 wavevectors, with the long-ranged forces of the Born charges. A mode's diffusivity sums its couplings to the others by the heat flux, and we gave that sum's delta function a Gaussian's standard deviation of 1 meV, which is four spacings of the lower half of the modes. The modes have Bose–Einstein statistics, and the structure is frozen at every temperature. Anharmonicity, the long free paths of sound waves, any electrons' heat and a film's interfaces are left out.", "known_error": "It usually reads low, and it failed its check on films. For about 55 bulk oxide glasses at room temperature, it gave a median 0.8 of the measured value, and 0.65 to 1.1 for eight in ten. About a quarter of those were measured as diffusivities, which we multiplied by our own heat capacities. For 19 oxide and nitride films the median was 0.8 too, but that range was 0.5 to 1.6, and it predicted the changes between one laboratory's films no better than assuming none. In–Zn and In–Ga–Zn oxides read 0.45 to 0.75, and no oxide of Hf or Zr could be checked. Other temperatures are nearly unchecked, and the cold values can be much lower still, as Si₃N₄'s was at 100 K.", "at_300_k_w_per_m_k": 0.848, "along_x_y_and_z_at_300_k_w_per_m_k": [0.855, 0.902, 0.786], "by_temperature_w_per_m_k": {"100 K": 0.464, "150 K": 0.616, "200 K": 0.723, "250 K": 0.796, "300 K": 0.848, "400 K": 0.91, "500 K": 0.943, "600 K": 0.963}}, "dielectric_response": {"method": "Perturbation theory in r²SCAN+rVV10 by our DFT code, on a shifted 2×2×2 mesh, with the ions' part from the harmonic modes at Γ. One soft mode can dominate that part in a cell.", "known_error": "These weren't themselves checked against measurements. In 356 oxide cells both constants were a median 2% above those of a method in VASP, whose static constant erred by about 25% against measured oxides. That one was 1.6 to 1.8 times too high for five of nine films with much La or Zr, and only 0.4 to 0.6 of the four highest measured constants, those of Nb₂O₅, SrTa₂O₆, LaLuO₃ and a bismuth borate.", "electronic_dielectric_constant": 4.34, "static_dielectric_constant": 16.2, "mean_born_charges_e": {"Ga": 3.02, "In": 3.32, "O": -2.12, "Sn": 4.06}}, "run_times": ["r²SCAN+rVV10 relaxation, perturbation theory with a field and Allen–Feldman sums in our DFT code (100 atoms): 634 s on 16 vCPUs (AMD EPYC)."]}